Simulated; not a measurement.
{"formula": "Sn2SeS3", "space_group": "Pmn2_1", "property": "Mössbauer parameters", "of": {"nucleus": "119Sn"}, "method": {"name": "r²SCAN+rVV10", "program": "dft", "known_error": "In our tests its isomer shifts missed 27 measured ones by 0.12 mm/s on average, and its splittings were typically a quarter off, and too large for tin(II)."}, "notes": ["The parameters are for atoms at rest. Velocities are for the γ ray of 23.87 keV. The splitting has the sign of eQVzz, for the excited level's tabulated quadrupole moment Q of −132 mb (Stone, IAEA, INDC(NDS)-0833, 2021). A site's number counts its element's sites in the structure's order.", "The isomer shift is against CaSnO₃ or SnO₂, from the density at the nucleus by a straight line that is fitted to the measured shifts of 27 sites. How well it ranks similar crystals hasn't been tested.", "Spin–orbit coupling is left out, which can move the gradients at and beside Sn. In our tests it moved some heavy elements' by next to nothing, and Bi's in Bi₂Se₃ by over half.", "The remaining notes are on the crystal's structure and ground state.", "The gap in r²SCAN+rVV10 is typically 20 to 30% too narrow, by our tests."], "structure": {"cell": {"a": 3.703, "b": 6.406, "c": 12.147}, "sites": [["Sn", "2a", 0, 0.0821, 0], ["Sn", "2a", 0, 0.4149, 0.4991], ["Se", "2a", 0, 0.4177, 0.1318], ["S", "2a", 0, 0.0842, 0.6188], ["S", "2a", 0, 0.7508, 0.8792], ["S", "2a", 0, 0.7502, 0.3798]], "relaxed_in": "r²SCAN+rVV10", "starting_structure": "a calculated one from the Open Quantum Materials Database"}, "values": {"sites": {"Sn1": {"isomer_shift_mm_per_s": 1.14, "quadrupole_splitting_mm_per_s": -0.13, "Vzz_1e21_V_per_m2": 1.38, "asymmetry": 0.76, "Vzz_axis": "at 47° to its shortest bond (to S)"}, "Sn2": {"isomer_shift_mm_per_s": 1.17, "quadrupole_splitting_mm_per_s": -0.08, "Vzz_1e21_V_per_m2": 0.91, "asymmetry": 0.0, "Vzz_axis": "at 24° to its shortest bond (to S)"}}, "mean_isomer_shift_mm_per_s": 1.16}, "ground_state": {"method": "r²SCAN+rVV10", "program": "dft", "energy_above_hull_meV_per_atom": 7, "magnetic_order": "none"}, "notes_on_the_results": {"notes": ["By Löwdin's projections, Sn1's valence shell holds 1.19 s and 2.01 p electrons, of which the p orbital along the axis of Vzz holds 0.66 electrons, and the two across it 0.67 each on average; Sn2's valence shell holds 1.19 s and 2.03 p electrons, of which the p orbital along the axis of Vzz holds 0.66 electrons, and the two across it 0.68 each on average. These counts move charge from anions to cations, so they compare only between sites with like neighbours, and to about 0.03 electron. In our tests an imbalance of under 0.2 electron followed the gradient poorly. In a few test crystals an s electron was worth about +3.6 mm/s of shift, and a p electron −0.4."]}, "run_times": {"this_property": ["r²SCAN+rVV10 single point with electric field gradients (12 atoms, 150 k-points): 31 s on 4 vCPUs (AMD EPYC).", "r²SCAN+rVV10 single point (12 atoms, 150 k-points): 42 s on 4 vCPUs (AMD EPYC).", "Together these used 4.9 vCPU-minutes."]}}